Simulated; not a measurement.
{"formula": "Ba2Bi2O2S3", "space_group": "C2/m", "property": "infrared spectrum", "method": {"name": "r²SCAN+rVV10, from the harmonic vibrations at Γ and the Born charges, with the response to a field in r²SCAN", "program": "dft", "known_error": "In our tests of r²SCAN on 200 measured infrared and Raman lines of 41 crystals, half of the frequencies were within 1.6% and nine in ten within 7%, soft ones worst, but no intensity was compared with a measurement."}, "notes": ["By symmetry, the optical modes are 8Ag + 4Bg, seen in Raman spectra alone; and 4Au + 8Bu, seen in infrared spectra alone.", "Only a few kinds of bond are examined in naming a mode's motion, so it may also stretch others.", "The lines are at their harmonic, transverse frequencies. Stability away from Γ wasn't calculated. Intensities are areas, averaged over directions and for a mole of the formula as it's written. A relative one has the largest as 100, and is null where symmetry forbids the line. Brackets give the direction of the field that is absorbed. Only the main shares of the kinetic energy are given.", "The values leave out spin–orbit coupling.", "The remaining notes are on the crystal's structure and ground state.", "Without spin–orbit coupling, the gap in r²SCAN+rVV10 of a compound of Pb, Bi or Po can be far wider than the real one, as it is in PbTe and Bi₂Te₃.", "With spin–orbit coupling a gap in r²SCAN+rVV10 is usually too narrow, so it needn't be nearer the real one than the gap without."], "structure": {"cell": {"a": 13.59, "b": 4.06, "c": 9.697, "beta": 124.8}, "sites": [["Ba", "4i", 0.0911, 0, 0.3905], ["Bi", "4i", 0.3139, 0, 0.8697], ["O", "4i", 0.3147, 0, 0.6573], ["S", "2a", 0, 0, 0], ["S", "4i", 0.3581, 0, 0.2723]], "relaxed_in": "r²SCAN+rVV10", "starting_structure": "a calculated one, made by putting other elements into a structure from the Materials Project or the Crystallography Open Database and relaxing it with the learned potential PET-OMat"}, "values": {"infrared_active_lines": 12, "strongest_line_cm-1": 103, "its_intensity_km_per_mol": 1855, "total_intensity_km_per_mol": 6799, "highest_polar_longitudinal_frequency_cm-1": 594, "lines": [{"frequency_cm-1": 47, "symmetry": "Bg", "relative_intensity": null, "raman_active": true, "kinetic_energy": "Bi 84%", "motion": "shifts BiO groups"}, {"frequency_cm-1": 48, "symmetry": "Au (∥ b)", "relative_intensity": 41, "raman_active": false, "kinetic_energy": "Bi 49%, Ba 35%", "motion": "stretches Bi–S"}, {"frequency_cm-1": 71, "symmetry": "Ag", "relative_intensity": null, "raman_active": true, "kinetic_energy": "Bi 53%, Ba 41%", "motion": "shifts BiO groups"}, {"frequency_cm-1": 78, "symmetry": "Ag", "relative_intensity": null, "raman_active": true, "kinetic_energy": "Bi 72%, Ba 15%", "motion": "shifts BiO groups"}, {"frequency_cm-1": 79, "symmetry": "Bg", "relative_intensity": null, "raman_active": true, "kinetic_energy": "Ba 84%"}, {"frequency_cm-1": 80, "symmetry": "Bu (⊥ b)", "relative_intensity": 6, "raman_active": false, "kinetic_energy": "Ba 41%, S 36%, Bi 19%"}, {"frequency_cm-1": 103, "symmetry": "Au (∥ b)", "relative_intensity": 100, "raman_active": false, "kinetic_energy": "S 72%, Ba 28%", "motion": "stretches Bi–S"}, {"frequency_cm-1": 105, "symmetry": "Bu (⊥ b)", "relative_intensity": 11, "raman_active": false, "kinetic_energy": "Ba 50%, S 29%, Bi 21%"}, {"frequency_cm-1": 112, "symmetry": "Ag", "relative_intensity": null, "raman_active": true, "kinetic_energy": "Ba 60%, Bi 29%"}, {"frequency_cm-1": 124, "symmetry": "Ag", "relative_intensity": null, "raman_active": true, "kinetic_energy": "S 76%"}, {"frequency_cm-1": 139, "symmetry": "Bu (⊥ b)", "relative_intensity": 13, "raman_active": false, "kinetic_energy": "S 49%, Bi 28%, Ba 20%"}, {"frequency_cm-1": 144, "symmetry": "Ag", "relative_intensity": null, "raman_active": true, "kinetic_energy": "Ba 72%, Bi 22%"}, {"frequency_cm-1": 162, "symmetry": "Bu (⊥ b)", "relative_intensity": 24, "raman_active": false, "kinetic_energy": "S 69%, Ba 17%", "motion": "stretches Bi–S"}, {"frequency_cm-1": 167, "symmetry": "Bg", "relative_intensity": null, "raman_active": true, "kinetic_energy": "S 97%", "motion": "stretches Bi–S"}, {"frequency_cm-1": 185, "symmetry": "Bu (⊥ b)", "relative_intensity": 51, "raman_active": false, "kinetic_energy": "S 81%", "motion": "stretches Bi–S"}, {"frequency_cm-1": 215, "symmetry": "Au (∥ b)", "relative_intensity": 0, "raman_active": false, "kinetic_energy": "S 99%", "motion": "stretches Bi–S"}, {"frequency_cm-1": 240, "symmetry": "Ag", "relative_intensity": null, "raman_active": true, "kinetic_energy": "S 90%", "motion": "stretches Bi–S"}, {"frequency_cm-1": 248, "symmetry": "Bu (⊥ b)", "relative_intensity": 2, "raman_active": false, "kinetic_energy": "S 98%", "motion": "stretches Bi–S"}, {"frequency_cm-1": 287, "symmetry": "Au (∥ b)", "relative_intensity": 23, "raman_active": false, "kinetic_energy": "O 93%", "motion": "turns BiO groups"}, {"frequency_cm-1": 291, "symmetry": "Ag", "relative_intensity": null, "raman_active": true, "kinetic_energy": "O 95%", "motion": "turns BiO groups"}, {"frequency_cm-1": 301, "symmetry": "Bg", "relative_intensity": null, "raman_active": true, "kinetic_energy": "O 97%", "motion": "turns BiO groups"}, {"frequency_cm-1": 320, "symmetry": "Bu (⊥ b)", "relative_intensity": 17, "raman_active": false, "kinetic_energy": "O 84%", "motion": "turns BiO groups"}, {"frequency_cm-1": 528, "symmetry": "Bu (⊥ b)", "relative_intensity": 77, "raman_active": false, "kinetic_energy": "O 94%", "motion": "stretches Bi–O"}, {"frequency_cm-1": 569, "symmetry": "Ag", "relative_intensity": null, "raman_active": true, "kinetic_energy": "O 94%", "motion": "stretches Bi–O"}]}, "ground_state": {"method": "r²SCAN+rVV10", "program": "dft", "energy_above_hull_meV_per_atom": 0, "magnetic_order": "none"}, "notes_on_the_results": {"notes": ["The Born charges, as means over directions and each element's atoms, are 2.95 for Ba, 4.43 for Bi, −2.60 for O and −3.19 for S. A line's dipole needn't follow from the mean Born charges, since their principal values run from 2.88 to 6.35 for Bi, from −3.42 to −2.08 for O and from −4.73 to −1.41 for S."]}, "run_times": {"this_property": ["r²SCAN+rVV10 finite-difference Γ-point phonons with their ground state (9 atoms, 81 k-points): 57 s on 16 vCPUs (AMD EPYC).", "r²SCAN DFPT permittivity and Born charges with their ground state (9 atoms, 81 k-points, further k-points of its own for the field's response): 31 s on 16 vCPUs (AMD EPYC).", "Together these used 23 vCPU-minutes."]}}